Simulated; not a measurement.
{"formula": "Sr2ZnSi2O7", "space_group": "P-42_1m", "property": "point defect", "of": {"defect": "La on Sr's site"}, "method": {"name": "r²SCAN supercell at one k-point, searched from several starting structures in PBEsol, corrected for its size, and set against HSE06's band edges", "program": "VASP 6.6.1, with our DFT code for the band edges and the permittivity, and pydefect 0.10.1 for the correction"}, "notes": ["Charges from +1 to −1 were calculated, in a supercell of 48 atoms whose images lie 9.5 Å apart. There, at one mean-value k-point, away from Γ, VASP relaxed eleven defect structures with PBEsol, and then, with r²SCAN, the best at each charge that the defect held. A relaxation stops, often at its first step in the second functional, once it is predicted to gain under 4 meV more in the first or 8 meV in the second, and that gain is counted. One that runs out of steps may have up to 50 meV left. The size correction (after Kumagai and Oba) uses a static permittivity of 6.9 to 8.8 by axis.", "The remaining notes are on the crystal's structure and ground state.", "The gap in r²SCAN is typically 20 to 30% too narrow, by our tests."], "caution": "Some of these results are doubtful; see the notes after them.", "values": {"host_band_gap_eV": 5.81, "stable_charges": [1, 0], "further_charges_may_be_stable": true, "transition_levels": [{"charges": "+1/0", "above_valence_band_eV": null, "below_conduction_band_eV": null}], "formation_energy_with_fermi_level_at_valence_band_top_eV": {"+1": -3.34, "0": null}, "formation_energy_with_fermi_level_in_mid_gap_eV": -0.43, "growth_for_these_energies": {"favours_the_defect": "most", "chemical_potentials_from_elements_at_0_K_eV": {"La": -4.74, "Sr": -3.67}, "in_equilibrium_with": ["elemental Zn", "solid La₂Si₂O₇ from the Materials Project"]}, "unpaired_electrons": {"+1": 0, "0": 1}}, "structure": {"cell": {"a": 8.002, "c": 5.169}, "sites": [["Sr", "4e", 0.1655, 0.6655, 0.4931], ["Zn", "2a", 0, 0, 0], ["Si", "4e", 0.3613, 0.8613, 0.0529], ["O", "2c", 0, 0.5, 0.8393], ["O", "4e", 0.3603, 0.8603, 0.7432], ["O", "8f", 0.0799, 0.1903, 0.8012]], "relaxed_in": "r²SCAN", "starting_structure": "a calculated one from the Materials Project"}, "ground_state": {"method": "r²SCAN", "program": "our DFT code", "energy_above_hull_meV_per_atom": 0, "magnetic_order": "none"}, "notes_on_the_results": {"notes": ["Aligned by the mean electrostatic potential, HSE06's valence-band top lies 0.91 eV below r²SCAN's, and its conduction-band bottom 0.31 eV above r²SCAN's, whose gap is 4.59 eV with the supercell's settings. Unless it is said below, a deep level stays put while those edges move, so its depth changes by that edge's shift.", "It isn't known whether the defect can turn negative.", "At a charge of +1, it has 8 O at 2.47 to 2.67 Å, where Sr had 8 O at 2.55 to 2.78 Å. At a charge of 0 the defect has the localised electron. 100% of its orbital is on one La. The La's 8 bonds to O, of 2.47 to 2.67 Å, lengthen by between 0.09 and 0.19 Å.", "The following capture's numbers are only for information, and aren't settled, since the energy of one of its two charges isn't. At a charge of 0 the defect can capture a hole from the valence-band top, which frees 4.62 eV. The atoms then move, by 2.4 amu^½ Å in mass-weighted distance, and give 1.21 eV to phonons, so the emission peaks at 3.41 eV. Of that relaxation, 0.54 eV is the correction for the cell's size, mostly for the ions' polarisation beyond it. The motion and its forces are only those within the cell. By the forces that set off that motion, the phonons' mean energy is 56 meV, and so the Huang–Rhys factor is 22. That makes the band 0.61 eV wide at half its height in the cold, and 0.69 eV at 300 K. The two states' parabolas cross 2.4 eV up, which is the classical barrier to capture without light. Any error in HSE06's gap passes into these energies.", "Where La has a partly filled d or f shell, its levels are less sure, since r²SCAN misplaces such a shell. At a charge of −1 the extra electrons spread widely from each of the search's usual starting structures that settled in PBEsol, whose conduction band lies too low. So four distorted starting structures were relaxed again at a k-point where that band lies 0.88 eV higher. The lowest structure that kept those electrons localised was relaxed in r²SCAN at the usual k-point, and kept them there too.", "At a charge of 0 the electron settles on La, whose empty 4f levels r²SCAN puts too low, so that charge's energy and levels aren't settled.", "These numbers aren't settled, and are only for information. With the Fermi level at the valence-band top, the formation energy came out at 1.29 eV at a charge of 0. A localised carrier's energy is from an orbital of the distorted cell without it, and moves with its band edge from r²SCAN to HSE06. Counted from the valence-band top, the runs put the level (+1/0) at 4.62 eV.", "With the Fermi level at the valence-band top, the formation energy is 8.20 eV at a charge of −1. By these runs that charge is never stable, and in a larger cell the defect may not keep it.", "O₂ is taken as no richer than at 1000 K and 1 bar, and all else is at 0 K. With the Fermi level less than 3.34 eV above the valence-band top its energy is below zero, so it would form until it had pushed the Fermi level back.", "Only the nearest neighbours are listed, so longer bonds may be left out. HSE06 often makes so wide a gap too narrow, by a few tenths of an eV or, in the widest, by over 2 eV, so levels may lie further from one edge or both than is given, and one just inside the true gap may be missed. The edges' error also passes into the formation energies of charged states, and of those with a shallow or localised carrier."], "on_the_method": {"known_error": "Twenty donors' levels were 0.15 eV from measured ones on average, but the seven deeper than 0.1 eV were 0.4 off and the worst 1.4; formation energies were 0.5 eV off for Schottky and Frenkel pairs, nearly all in halides, and a like calculation of neutral oxygen vacancies was 0.8 eV off."}}, "run_times": {"this_property": ["Our DFT code, r²SCAN single point (24 atoms, 24 k-points): 7 s on 4 vCPUs (AMD EPYC 9R45).", "Our DFT code, HSE06 single point (24 atoms, 16 k-points): 37 s on 16 vCPUs (Intel Xeon).", "Our DFT code, r²SCAN single point with band energies (24 atoms, 54 k-points, bands at 4 k-points): 20 s on 4 vCPUs (Intel Xeon).", "Our DFT code, r²SCAN DFPT Γ-point phonons, permittivity and Born charges with their ground state (24 atoms, 24 k-points, further k-points of its own for the field's response): 2.5 min on 4 vCPUs (Intel Xeon 6975P-C).", "pydefect, finite-size charge corrections, 14 runs: 2 to 3 s each on 4 vCPUs (AMD EPYC), summing to 34 s.", "Its runs, timed or not, include those on the perfect crystal, and any on an element, but not those behind its hull of competing phases."]}}